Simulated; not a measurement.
{"formula": "MnV5O12", "space_group": "C2", "property": "infrared spectrum", "method": {"name": "r²SCAN+U (U = 1.7 eV on Mn and 1 eV on V), from the harmonic vibrations at Γ and the Born charges, with those charges from Berry phases, and with the electronic permittivity in HSE06", "program": "dft", "known_error": "In our tests of r²SCAN on 200 measured infrared and Raman lines of 41 crystals, half of the frequencies were within 1.6% and nine in ten within 7%, soft ones worst, but no intensity was compared with a measurement; none of those tests was on a magnet."}, "notes": ["In our tests HSE06's electronic permittivity was 5% below the measured one in MnO, and 7 to 25% below PBEsol+U's in four oxides.", "By symmetry, the optical modes are 25A + 26B, seen in both Raman and infrared spectra.", "Only a few kinds of bond are examined in naming a mode's motion, so it may also stretch others.", "The lines are at their harmonic, transverse frequencies. Stability away from Γ wasn't calculated. Intensities are areas, averaged over directions and for a mole of the formula as it's written. A relative one has the largest as 100. Brackets give the direction of the field that is absorbed. Only the main shares of the kinetic energy are given.", "The remaining notes are on the crystal's structure and ground state.", "In our tests on oxides, the gap in r²SCAN with a U missed measured ones by 0.5 eV on average, and was about as often too wide as too narrow.", "r²SCAN+U can choose the wrong magnetic order, or give one to a crystal that really has none."], "structure": {"cell": {"a": 10.031, "b": 9.048, "c": 5.798, "beta": 110.53}, "sites": [["Mn", "2a", 0, -0.0004, 0], ["V", "2b", 0, 0.8233, 0.5], ["V", "4c", 0.2002, 0.4991, 0.4878], ["V", "4c", 0.2039, 0.3204, 0.9957], ["O", "4c", 0.1157, 0.8369, 0.8742], ["O", "4c", 0.1185, 0.9878, 0.4044], ["O", "4c", 0.134, 0.4177, 0.1924], ["O", "4c", 0.1391, 0.671, 0.4728], ["O", "4c", 0.1432, 0.3972, 0.6974], ["O", "4c", 0.1539, 0.1462, 0.9825]], "relaxed_in": "r²SCAN+U (U = 1.7 eV on Mn and 1 eV on V)", "starting_structure": "a calculated one from the Alexandria database"}, "values": {"infrared_active_lines": 51, "strongest_line_cm-1": 666, "its_intensity_km_per_mol": 9167, "total_intensity_km_per_mol": 18567, "highest_polar_longitudinal_frequency_cm-1": 946, "lines": [{"frequency_cm-1": 73, "symmetry": "B (⊥ b)", "relative_intensity": 0, "raman_active": true, "kinetic_energy": "O 58%, V 40%"}, {"frequency_cm-1": 84, "symmetry": "B (⊥ b)", "relative_intensity": 0, "raman_active": true, "kinetic_energy": "O 83%"}, {"frequency_cm-1": 90, "symmetry": "A (∥ b)", "relative_intensity": 0, "raman_active": true, "kinetic_energy": "O 52%, V 45%"}, {"frequency_cm-1": 117, "symmetry": "A (∥ b)", "relative_intensity": 0, "raman_active": true, "kinetic_energy": "O 50%, V 30%, Mn 20%"}, {"frequency_cm-1": 122, "symmetry": "A (∥ b)", "relative_intensity": 0, "raman_active": true, "kinetic_energy": "O 75%"}, {"frequency_cm-1": 138, "symmetry": "B (⊥ b)", "relative_intensity": 0, "raman_active": true, "kinetic_energy": "Mn 38%, V 33%, O 29%"}, {"frequency_cm-1": 141, "symmetry": "A (∥ b)", "relative_intensity": 0, "raman_active": true, "kinetic_energy": "V 51%, O 49%"}, {"frequency_cm-1": 149, "symmetry": "B (⊥ b)", "relative_intensity": 1, "raman_active": true, "kinetic_energy": "Mn 66%, O 20%"}, {"frequency_cm-1": 168, "symmetry": "B (⊥ b)", "relative_intensity": 0, "raman_active": true, "kinetic_energy": "O 67%, V 30%"}, {"frequency_cm-1": 168, "symmetry": "A (∥ b)", "relative_intensity": 0, "raman_active": true, "kinetic_energy": "V 43%, O 39%, Mn 17%"}, {"frequency_cm-1": 185, "symmetry": "B (⊥ b)", "relative_intensity": 0, "raman_active": true, "kinetic_energy": "O 77%, V 23%"}, {"frequency_cm-1": 194, "symmetry": "A (∥ b)", "relative_intensity": 0, "raman_active": true, "kinetic_energy": "O 75%, V 25%"}, {"frequency_cm-1": 201, "symmetry": "B (⊥ b)", "relative_intensity": 0, "raman_active": true, "kinetic_energy": "V 54%, O 42%"}, {"frequency_cm-1": 210, "symmetry": "B (⊥ b)", "relative_intensity": 0, "raman_active": true, "kinetic_energy": "O 62%, V 36%"}, {"frequency_cm-1": 218, "symmetry": "A (∥ b)", "relative_intensity": 0, "raman_active": true, "kinetic_energy": "O 76%, V 21%"}, {"frequency_cm-1": 232, "symmetry": "B (⊥ b)", "relative_intensity": 0, "raman_active": true, "kinetic_energy": "O 65%, V 28%"}, {"frequency_cm-1": 235, "symmetry": "A (∥ b)", "relative_intensity": 0, "raman_active": true, "kinetic_energy": "O 74%, V 26%"}, {"frequency_cm-1": 247, "symmetry": "B (⊥ b)", "relative_intensity": 0, "raman_active": true, "kinetic_energy": "O 80%"}, {"frequency_cm-1": 263, "symmetry": "A (∥ b)", "relative_intensity": 0, "raman_active": true, "kinetic_energy": "O 87%"}, {"frequency_cm-1": 280, "symmetry": "B (⊥ b)", "relative_intensity": 0, "raman_active": true, "kinetic_energy": "O 77%, V 21%"}, {"frequency_cm-1": 281, "symmetry": "A (∥ b)", "relative_intensity": 2, "raman_active": true, "kinetic_energy": "O 59%, Mn 23%, V 17%"}, {"frequency_cm-1": 287, "symmetry": "B (⊥ b)", "relative_intensity": 1, "raman_active": true, "kinetic_energy": "O 87%"}, {"frequency_cm-1": 297, "symmetry": "A (∥ b)", "relative_intensity": 0, "raman_active": true, "kinetic_energy": "O 79%"}, {"frequency_cm-1": 303, "symmetry": "B (⊥ b)", "relative_intensity": 3, "raman_active": true, "kinetic_energy": "O 51%, V 48%"}, {"frequency_cm-1": 316, "symmetry": "A (∥ b)", "relative_intensity": 0, "raman_active": true, "kinetic_energy": "V 57%, O 42%"}, {"frequency_cm-1": 321, "symmetry": "B (⊥ b)", "relative_intensity": 0, "raman_active": true, "kinetic_energy": "O 54%, V 28%, Mn 18%"}, {"frequency_cm-1": 327, "symmetry": "B (⊥ b)", "relative_intensity": 3, "raman_active": true, "kinetic_energy": "O 55%, V 31%"}, {"frequency_cm-1": 332, "symmetry": "A (∥ b)", "relative_intensity": 0, "raman_active": true, "kinetic_energy": "O 85%"}, {"frequency_cm-1": 339, "symmetry": "A (∥ b)", "relative_intensity": 2, "raman_active": true, "kinetic_energy": "O 86%"}, {"frequency_cm-1": 352, "symmetry": "A (∥ b)", "relative_intensity": 0, "raman_active": true, "kinetic_energy": "O 79%, V 19%"}, {"frequency_cm-1": 361, "symmetry": "B (⊥ b)", "relative_intensity": 0, "raman_active": true, "kinetic_energy": "O 85%"}, {"frequency_cm-1": 376, "symmetry": "A (∥ b)", "relative_intensity": 2, "raman_active": true, "kinetic_energy": "O 90%"}, {"frequency_cm-1": 380, "symmetry": "B (⊥ b)", "relative_intensity": 0, "raman_active": true, "kinetic_energy": "O 87%"}, {"frequency_cm-1": 385, "symmetry": "B (⊥ b)", "relative_intensity": 0, "raman_active": true, "kinetic_energy": "O 89%"}, {"frequency_cm-1": 401, "symmetry": "A (∥ b)", "relative_intensity": 2, "raman_active": true, "kinetic_energy": "O 90%"}, {"frequency_cm-1": 481, "symmetry": "B (⊥ b)", "relative_intensity": 0, "raman_active": true, "kinetic_energy": "O 70%, V 30%"}, {"frequency_cm-1": 531, "symmetry": "A (∥ b)", "relative_intensity": 0, "raman_active": true, "kinetic_energy": "O 71%, V 29%"}, {"frequency_cm-1": 593, "symmetry": "B (⊥ b)", "relative_intensity": 2, "raman_active": true, "kinetic_energy": "V 68%, O 32%"}, {"frequency_cm-1": 596, "symmetry": "A (∥ b)", "relative_intensity": 0, "raman_active": true, "kinetic_energy": "V 63%, O 37%"}, {"frequency_cm-1": 666, "symmetry": "B (⊥ b)", "relative_intensity": 100, "raman_active": true, "kinetic_energy": "O 80%, V 20%", "motion": "stretches V–O"}, {"frequency_cm-1": 673, "symmetry": "A (∥ b)", "relative_intensity": 0, "raman_active": true, "kinetic_energy": "O 80%, V 20%", "motion": "stretches V–O"}, {"frequency_cm-1": 739, "symmetry": "B (⊥ b)", "relative_intensity": 27, "raman_active": true, "kinetic_energy": "O 71%, V 29%", "motion": "stretches V–O"}, {"frequency_cm-1": 759, "symmetry": "A (∥ b)", "relative_intensity": 2, "raman_active": true, "kinetic_energy": "O 73%, V 27%", "motion": "stretches V–O"}, {"frequency_cm-1": 785, "symmetry": "B (⊥ b)", "relative_intensity": 1, "raman_active": true, "kinetic_energy": "O 71%, V 28%", "motion": "stretches V–O"}, {"frequency_cm-1": 807, "symmetry": "A (∥ b)", "relative_intensity": 0, "raman_active": true, "kinetic_energy": "O 73%, V 27%", "motion": "stretches V–O"}, {"frequency_cm-1": 834, "symmetry": "A (∥ b)", "relative_intensity": 23, "raman_active": true, "kinetic_energy": "O 93%", "motion": "stretches V–O"}, {"frequency_cm-1": 835, "symmetry": "B (⊥ b)", "relative_intensity": 0, "raman_active": true, "kinetic_energy": "O 93%", "motion": "stretches V–O"}, {"frequency_cm-1": 854, "symmetry": "A (∥ b)", "relative_intensity": 2, "raman_active": true, "kinetic_energy": "O 70%, V 30%", "motion": "stretches V–O"}, {"frequency_cm-1": 864, "symmetry": "B (⊥ b)", "relative_intensity": 3, "raman_active": true, "kinetic_energy": "O 68%, V 32%", "motion": "stretches V–O"}, {"frequency_cm-1": 916, "symmetry": "A (∥ b)", "relative_intensity": 13, "raman_active": true, "kinetic_energy": "O 76%, V 24%", "motion": "stretches V–O"}, {"frequency_cm-1": 926, "symmetry": "B (⊥ b)", "relative_intensity": 7, "raman_active": true, "kinetic_energy": "O 74%, V 26%", "motion": "stretches V–O"}]}, "ground_state": {"method": "r²SCAN+U", "program": "dft", "energy_above_hull_meV_per_atom": 40, "magnetic_order": "ferromagnetic"}, "notes_on_the_results": {"notes": ["The Born charges, as means over directions and each element's atoms, are 2.76 for Mn, 3.51 for V and −1.69 for O. A line's dipole needn't follow from the mean Born charges, since their principal values run from 2.27 to 3.26 for Mn, from −0.31 to 5.98 for V and from −6.29 to 0.23 for O."]}, "run_times": {"this_property": ["r²SCAN+U finite-difference Γ-point phonons with their ground state (18 atoms, 168 k-points, spin-polarised): 39 min on 16 vCPUs (Intel Xeon).", "r²SCAN+U single point with Berry-phase polarisation, 55 runs (18 atoms, 252 k-points, spin-polarised): 35 s to 2.2 min each on 16 vCPUs (Intel Xeon), summing to 86 min.", "HSE06 single point (18 atoms, 36 k-points, spin-polarised): 11 min on 16 vCPUs (Intel Xeon).", "HSE06 DFPT permittivity and Born charges with their ground state (18 atoms, 36 k-points, further k-points of its own for the field's response, spin-polarised): 12 min on 32 vCPUs (Intel Xeon).", "Together these used 43 vCPU-hours."]}}